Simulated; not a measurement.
{"formula": "GeSi3", "space_group": "P-4m2", "property": "elastic stiffness", "method": {"name": "r²SCAN, from the stresses under strains of about 1% with the atoms relaxed, at 0 K", "program": "dft", "known_error": "In our tests of r²SCAN on semiconductors and insulators without moments, the bulk modulus was typically 6% from the measured one (167 crystals), and the shear modulus 4%, mostly too high (57)."}, "notes": ["The constants are the independent ones, in Voigt's notation, with x along a and y in the plane of a and b.", "The first three moduli are a polycrystal's, as Hill's means of Reuss's and Voigt's bounds, and they give the sound speeds and the Debye temperature. The hydrostatic bulk modulus is a single crystal's, in the limit of zero pressure. The minimum conductivity is Cahill's estimate of what vibrations alone would carry in the same solid fully disordered, at high temperature, and isn't the crystal's.", "An elastically stable crystal can still have unstable vibrations."], "structure": {"cell": {"a": 3.885, "c": 5.493}, "sites": [["Ge", "1a", 0, 0, 0], ["Si", "1c", 0.5, 0.5, 0.5], ["Si", "2g", 0, 0.5, 0.2549]], "relaxed_in": "r²SCAN", "starting_structure": "an ordered model of a disordered alloy, made by putting other elements into a structure from the Materials Project or the Crystallography Open Database and relaxing it with the learned potential PET-OMat"}, "values": {"bulk_modulus_GPa": 90.8, "shear_modulus_GPa": 66.2, "young_modulus_GPa": 160, "poisson_ratio": 0.21, "elastically_stable": true, "elastic_constants_GPa": {"C11": 187, "C12": 28.6, "C13": 56.9, "C33": 158, "C44": 79.0, "C66": 50.7}, "density_g_per_cm3": 3.14, "hydrostatic_bulk_modulus_GPa": 90.8, "bulk_modulus_bounds_GPa": [90.8, 90.8], "shear_modulus_bounds_GPa": [64.6, 67.7], "universal_anisotropy_index": 0.24, "bulk_over_shear_modulus": 1.37, "young_moduli_along_x_y_z_GPa": [166, 166, 128], "linear_compressibilities_along_x_y_z_per_TPa": [3.66, 3.66, 3.7], "longitudinal_sound_speed_km_per_s": 7.55, "transverse_sound_speed_km_per_s": 4.59, "mean_sound_speed_km_per_s": 5.07, "debye_temperature_K": 549, "minimum_lattice_thermal_conductivity_W_per_m_K": 1.2}, "ground_state": {"method": "r²SCAN", "program": "dft", "energy_above_hull_meV_per_atom": 8, "magnetic_order": "none"}, "notes_on_the_results": {"notes": ["The remaining notes are on the crystal's structure and ground state.", "At its size, the gap in r²SCAN is typically 20 to 40% too narrow, by our tests, and can be under half the real one."]}, "run_times": {"this_property": ["r²SCAN relaxation in a fixed cell for the elastic constants, 2 runs (4 atoms, 640 k-points): 8 s (3 steps) and 12 s (4 steps) on 16 vCPUs (AMD EPYC).", "r²SCAN relaxation in a fixed cell for the elastic constants, 2 runs (4 atoms, 640 k-points, 2 steps): 8 to 10 s each on 4 vCPUs (AMD EPYC).", "Together these used 6.5 vCPU-minutes."]}}